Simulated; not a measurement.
{"formula": "Mg2Ni5B2As", "space_group": "P4/mbm", "property": "optical response and colour of a metal", "method": {"name": "r²SCAN", "program": "dft", "known_error": "In our tests on 21 metals, its reflectance near 633 nm missed the measured one by 4 percentage points in the median, but by 19 to 28 in copper, TiN and AuAl₂, and in an earlier test by 38 in VN."}, "notes": ["The spectrum is that of independent particles, without local fields or spin–orbit coupling. The free electrons' damping isn't calculated, but taken as 0.1 eV. The transitions between bands are smeared by 0.1 eV, and their lifetimes, which would smooth peaks and dips, are left out.", "A reflectance is a flat surface's at normal incidence, and the colour is that of its mirror reflection in daylight. They and ε are means over polarisations. The film is free-standing and has that mean ε, and the sunlight is AM1.5G. The sphere is far smaller than the wavelength, and a value for a range is a mean over photon energy.", "The lowest plasmon is taken as the first energy at which ε₁ rises through zero with an ε₂ under 2, or under 5 if that zero is sharp. The strongest peak of energy loss can lie far higher. Over 8 eV ε₁ often grazes zero, so the plasmon can be many eV wide, and another zero could have counted. Its energy hasn't been tested against measurement."], "values": {"unscreened_plasma_energy_of_free_electrons_eV": 3.69, "least_unscreened_plasma_energy_over_polarisations_eV": 3.19, "polarisation_of_plasmon_and_onset": "along c", "lowest_plasmon_eV": 14.95, "interband_onset_eV": null, "reflectance_percent": {"450 nm": 49, "550 nm": 53, "633 nm": 53, "650 nm": 52}, "permittivity_at_633_nm": {"ε1": -1.5, "ε2": 19}, "interband_ε2": {"0.5 eV": 83, "0.75 eV": 60, "1 eV": 44, "1.25 eV": 26, "1.5 eV": 17, "2 eV": 19, "3 eV": 10, "5 eV": 8.6}, "plasmonic_quality_−ε1/ε2_at_633_nm": 0.08, "colour_CIELAB": {"L*": 78, "a*": -1, "b*": 5, "C*": 5}, "sunlight_absorbed_by_an_opaque_piece_percent": 40, "daylight_through_a_10_nm_film_percent": 27, "width_of_hyperbolic_range_eV": 0.0, "absorption_of_a_small_sphere_in_water_um2_per_um3": {"400 to 700 nm": 19, "700 to 1350 nm": 6.1}, "mean_interband_ε2_from_800_to_2500_nm": 44}, "structure": {"cell": {"a": 8.621, "c": 2.967}, "sites": [["Mg", "4g", 0.1755, 0.6755, 0], ["Ni", "2c", 0, 0.5, 0.5], ["Ni", "8j", 0.0694, 0.2218, 0.5], ["B", "4g", 0.3802, 0.8802, 0], ["As", "2a", 0, 0, 0]], "relaxed_in": "r²SCAN", "starting_structure": "a calculated one from the Alexandria database"}, "ground_state": {"method": "r²SCAN", "program": "dft", "energy_above_hull_meV_per_atom": 110, "magnetic_order": "none"}, "notes_on_the_results": {"notes": ["The free electrons' plasma energy is 3.69 eV (3.2 across c and 4.5 along c). The plasmon is given for light polarised along c, where the crystal conducts best. That polarisation's ε₁ first rises through zero at 4.22 eV, but with an ε₂ of 9.1 that is too damped to count as a plasmon. The lowest zero that is sharp, or has little loss, is the plasmon at 14.95 eV.", "For light polarised along c, the ε₂ of the transitions between bands is already over 1 at 0.3 eV, the lowest energy that is looked at, so no onset is given. A clear window, in which it stays under 1 just above the plasmon, is looked for only where the plasmon lies under 5 eV.", "At 633 nm, by axis, ε is 0.51 + 15i across c and −5.5 + 26i along c. Depending on the polarisation, it reflects 48% across c and 62% along c, a contrast of 14 points.", "The absorption of a small sphere of it in water has no strong, clear peak between 0.5 and 5 eV, but rises to 49 μm² per μm³ by 5 eV. The sphere's plasmon needs ε₁ near −3.5 and a small ε₂.", "From 2.90 eV to 4.21 eV, ε₁ is negative for one polarisation and positive for another, and that is the widest of several such stretches. But to count as hyperbolic it has to be larger in size than ε₂ in both, and no such range is 0.05 eV wide. Within that stretch it comes nearest at 3.32 eV, where ε is 2.0 + 9.2i across c and −2.1 + 11i along c."]}, "run_times": {"this_property": ["r²SCAN single point with independent-particle optics (20 atoms, 288 k-points, 144-point k-mesh for the optics, 258 bands, k·p interpolation between the k-points): 4.8 min on 4 vCPUs (Intel Xeon)."]}}